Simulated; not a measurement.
{"material": "ZrSe₃ on GaS", "family": "stacked monolayers of unlike semiconductors", "design": {"first": "GaS", "second": "ZrSe3"}, "what": "The band offsets of one monolayer on another. The barrier for an electron is the second sheet's conduction edge less the first's, and for a hole the first's valence edge less the second's. Where a sheet's two faces are of different elements, the one named last faces the other sheet. A polar sheet's free structure may be given either way up. No sheet's stability was tested. Structures are Cartesian, in Å.", "method": "Each free sheet is relaxed in r²SCAN+rVV10 within its structure type, after a rough relaxation in PBEsol. Its band edges against the vacuum are HSE06's, with r²SCAN's shift by spin–orbit coupling. A slightly strained common cell, relaxed in r²SCAN+rVV10, adds the dipole that joining makes. It stands for a twisted or incommensurate stack, on which the spacing and binding depend. The sheets' mixing of states and screening of each other are left out, as are excitons, and an alloy is one ordered cell. All is in VASP, without spin polarisation.", "check_against_measurements": {"summary": "No barrier for electrons was scored against a measurement in this family. Five between dichalcogenides of Mo, W or Pt were missed by 0.07 eV on average (Baranowski 2017, Li 2021, Catanzaro 2023, Zhao 2024, Zhang 2025). The one that was found for another sheet, from MoS₂ into BN, is converted from two measurements for holes that disagree (Xing 2020, Huberich 2026), and the calculation is 1.3 eV under their mean. The barrier for holes failed its check, mostly through doubtful measurements that it missed by up to 2.8 eV, as from WSe₂ into SnS₂ (Zribi 2019). It was 0.4 to 0.5 eV too small into BN from three dichalcogenides (Ulstrup 2019, Sushko 2020, Magorrian 2022), and 0.4 too large from MoSe₂ into PbI₂ (Xiao 2020). From WS₂ into GaS it is 0.97 eV, against 0.58 for stoichiometric GaS and 0.92 for a sulphur-poor film (Lu 2021). The least change below is a guess from those misses. No binding energy was checked.", "properties": {"barrier for electrons": {"bar": "unchecked", "least_change_taken_as_resolved": "0.6 eV"}}, "failed": {"barrier for holes": "an error in a change of 1.12 eV, against a bar of 0.35 and 1.07 for predicting no change, mostly through three doubtful measurements among nine"}}, "first": {"name": "GaS", "formula": "GaS", "structure_type": "like GaSe, with pairs of bonded cations", "edges_against_the_facing_vacuum_eV": {"r2SCAN": {"valence": -6.477, "conduction": -3.628}, "HSE06": {"valence": -6.811, "conduction": -3.51}, "HSE06_with_spin_orbit_shift": {"valence": -6.807, "conduction": -3.509}}, "edges_in_this_cell's_zone": ["0.34 Å⁻¹ from Γ", "M"], "gap_eV": 3.297, "least_direct_gap_eV": 3.82, "vacuum_rise_from_far_to_facing_side_eV": 0.0, "before_relaxing": {"symbols": ["S", "Ga", "Ga", "S"], "cell": [[3.4958, 0.0, 0.0], [-1.7479, 3.027452, 0.0], [0.0, 0.0, 18.517846]], "positions": [[0.0, 2.018301, 7.0], [0.0, 0.0, 8.038923], [0.0, 0.0, 10.478923], [0.0, 2.018301, 11.517846]]}, "relaxed": {"symbols": ["S", "Ga", "Ga", "S"], "cell": [[3.574396, 0.0, 0.0], [-1.787198, 3.095518, 0.0], [0.0, 0.0, 18.595889]], "positions": [[-0.0, 2.063679, 7.0], [-0.0, 0.0, 8.078039], [-0.0, 0.0, 10.51785], [-0.0, 2.063679, 11.595889]]}}, "second": {"name": "ZrSe3", "formula": "ZrSe3", "structure_type": "chains of trigonal prisms, like ZrSe₃", "edges_against_the_facing_vacuum_eV": {"r2SCAN": {"valence": -5.631, "conduction": -4.781}, "HSE06": {"valence": -5.872, "conduction": -4.564}, "HSE06_with_spin_orbit_shift": {"valence": -5.779, "conduction": -4.558}}, "edges_in_this_cell's_zone": ["Γ", "0.58 Å⁻¹ from Γ"], "gap_eV": 1.222, "least_direct_gap_eV": 1.316, "vacuum_rise_from_far_to_facing_side_eV": 0.0, "before_relaxing": {"symbols": ["Zr", "Se", "Se", "Se", "Zr", "Se", "Se", "Se"], "cell": [[3.77, 0.0, 0.0], [0.0, 5.41, 0.0], [0.0, 0.0, 20.20238]], "positions": [[2.8275, 0.740069, 8.630233], [0.9425, 1.890623, 7.0], [2.8275, 3.430398, 9.604625], [0.9425, 4.950692, 7.056215], [0.9425, 3.436459, 11.572147], [0.9425, 0.74613, 10.597755], [2.8275, 2.285904, 13.20238], [2.8275, 4.635835, 13.146165]]}, "relaxed": {"symbols": ["Zr", "Se", "Se", "Se", "Zr", "Se", "Se", "Se"], "cell": [[3.763781, 0.0, 0.0], [0.0, 5.453173, 0.0], [0.0, 0.0, 20.240007]], "positions": [[2.822836, 0.739144, 8.64573], [0.940945, 1.901928, 7.0], [2.822836, 3.465939, 9.609542], [0.940945, 5.005818, 7.026639], [0.940945, 3.470714, 11.594277], [0.940945, 0.743919, 10.630465], [2.822836, 2.307929, 13.240007], [2.822836, 4.657212, 13.213368]]}}, "alignment": "type I, with both carriers lowest in ZrSe₃", "barriers_from_first_into_second_eV": {"electron": -1.033, "hole": -1.043}, "stack": {"principal_strains": [[0.0168, -0.0104], [0.0107, -0.016]], "spacing_A": 3.509, "rigid_binding_meV_per_A2": 14.37, "rise_of_second_sheet_by_the_dipole_eV": 0.015, "before_relaxing": {"symbols": ["S", "Ga", "Ga", "S", "S", "Ga", "Ga", "S", "S", "Ga", "Ga", "S", "S", "Ga", "Ga", "S", "S", "Ga", "Ga", "S", "S", "Ga", "Ga", "S", "S", "Ga", "Ga", "S", "S", "Ga", "Ga", "S", "S", "Ga", "Ga", "S", "S", "Ga", "Ga", "S", "S", "Ga", "Ga", "S", "Zr", "Se", "Se", "Se", "Zr", "Se", "Se", "Se", "Zr", "Se", "Se", "Se", "Zr", "Se", "Se", "Se", "Zr", "Se", "Se", "Se", "Zr", "Se", "Se", "Se", "Zr", "Se", "Se", "Se", "Zr", "Se", "Se", "Se", "Zr", "Se", "Se", "Se", "Zr", "Se", "Se", "Se", "Zr", "Se", "Se", "Se", "Zr", "Se", "Se", "Se"], "cell": [[9.376445, 0.0, 0.0], [0.490493, 13.061842, 0.0], [0.0, 0.0, 28.174896]], "positions": [[6.577958, 8.707894, 7.0], [7.220545, 10.686961, 8.078039], [7.220545, 10.686961, 10.51785], [6.577958, 8.707894, 11.595889], [7.296592, 5.145574, 7.0], [7.939178, 7.124641, 8.078039], [7.939178, 7.124641, 10.51785], [7.296592, 5.145574, 11.595889], [8.015225, 1.583253, 7.0], [8.657812, 3.56232, 8.078039], [8.657812, 3.56232, 10.51785], [8.015225, 1.583253, 11.595889], [3.212932, 9.895334, 7.0], [3.855519, 11.874402, 8.078039], [3.855519, 11.874402, 10.51785], [3.212932, 9.895334, 11.595889], [3.931566, 6.333014, 7.0], [4.574152, 8.312081, 8.078039], [4.574152, 8.312081, 10.51785], [3.931566, 6.333014, 11.595889], [4.650199, 2.770693, 7.0], [5.292786, 4.749761, 8.078039], [5.292786, 4.749761, 10.51785], [4.650199, 2.770693, 11.595889], [5.859325, 12.270215, 7.0], [6.011419, 1.18744, 8.078039], [6.011419, 1.18744, 10.51785], [5.859325, 12.270215, 11.595889], [0.56654, 7.520454, 7.0], [1.209126, 9.499521, 8.078039], [1.209126, 9.499521, 10.51785], [0.56654, 7.520454, 11.595889], [1.285173, 3.958134, 7.0], [1.92776, 5.937201, 8.078039], [1.92776, 5.937201, 10.51785], [1.285173, 3.958134, 11.595889], [2.003806, 0.395813, 7.0], [2.646393, 2.37488, 8.078039], [2.646393, 2.37488, 10.51785], [2.003806, 0.395813, 11.595889], [9.224351, 11.082774, 7.0], [0.0, 0.0, 8.078039], [0.0, 0.0, 10.51785], [9.224351, 11.082774, 11.595889], [3.283847, 5.658341, 19.529166], [2.463292, 7.675224, 21.174896], [4.928463, 7.835481, 18.565354], [4.335345, 10.153446, 21.148257], [3.409476, 8.927781, 16.580619], [1.76486, 6.750641, 17.544431], [4.23003, 6.910898, 14.934889], [5.646957, 8.786623, 14.961528], [6.572826, 10.012288, 19.529166], [5.752271, 12.029171, 21.174896], [8.217442, 12.189429, 18.565354], [7.133831, 1.445551, 21.148257], [6.207962, 0.219886, 16.580619], [5.05384, 11.104588, 17.544431], [7.51901, 11.264845, 14.934889], [8.935936, 13.14057, 14.961528], [3.529094, 12.189262, 19.529166], [2.218045, 1.144303, 21.174896], [4.683216, 1.30456, 18.565354], [4.090098, 3.622525, 21.148257], [3.164229, 2.39686, 16.580619], [1.519614, 0.21972, 17.544431], [3.984784, 0.379977, 14.934889], [5.40171, 2.255702, 14.961528], [6.32758, 3.481368, 19.529166], [5.507025, 5.49825, 21.174896], [7.972195, 5.658508, 18.565354], [7.379078, 7.976472, 21.148257], [6.453208, 6.750807, 16.580619], [4.808593, 4.573667, 17.544431], [7.273763, 4.733924, 14.934889], [8.690689, 6.609649, 14.961528], [9.616559, 7.835315, 19.529166], [8.796004, 9.852197, 21.174896], [1.88473, 10.012455, 18.565354], [1.291612, 12.330419, 21.148257], [9.742188, 11.104755, 16.580619], [8.097572, 8.927614, 17.544431], [1.186298, 9.087871, 14.934889], [2.603224, 10.963597, 14.961528], [9.371313, 1.304394, 19.529166], [8.550757, 3.321276, 21.174896], [1.639483, 3.481534, 18.565354], [1.046366, 5.799498, 21.148257], [9.496941, 4.573834, 16.580619], [7.852326, 2.396694, 17.544431], [0.941051, 2.55695, 14.934889], [2.357977, 4.432676, 14.961528]]}, "relaxed": {"symbols": ["S", "Ga", "Ga", "S", "S", "Ga", "Ga", "S", "S", "Ga", "Ga", "S", "S", "Ga", "Ga", "S", "S", "Ga", "Ga", "S", "S", "Ga", "Ga", "S", "S", "Ga", "Ga", "S", "S", "Ga", "Ga", "S", "S", "Ga", "Ga", "S", "S", "Ga", "Ga", "S", "S", "Ga", "Ga", "S", "Zr", "Se", "Se", "Se", "Zr", "Se", "Se", "Se", "Zr", "Se", "Se", "Se", "Zr", "Se", "Se", "Se", "Zr", "Se", "Se", "Se", "Zr", "Se", "Se", "Se", "Zr", "Se", "Se", "Se", "Zr", "Se", "Se", "Se", "Zr", "Se", "Se", "Se", "Zr", "Se", "Se", "Se", "Zr", "Se", "Se", "Se", "Zr", "Se", "Se", "Se"], "cell": [[9.376445, 0.0, 0.0], [0.490493, 13.061842, 0.0], [0.0, 0.0, 28.332818]], "positions": [[6.586237, 8.711017, 7.006359], [7.210077, 10.688818, 8.081727], [7.214018, 10.691682, 10.519433], [6.596187, 8.70449, 11.579635], [7.306084, 5.148665, 7.0], [7.932943, 7.126742, 8.071503], [7.937147, 7.127894, 10.50258], [7.305007, 5.152423, 11.570638], [8.022416, 1.58444, 7.011201], [8.645853, 3.56578, 8.076099], [8.642457, 3.561136, 10.508011], [8.019864, 1.591179, 11.594863], [3.219596, 9.895378, 7.010076], [3.847513, 11.874978, 8.082653], [3.846995, 11.878157, 10.523086], [3.225718, 9.888964, 11.585257], [3.940727, 6.334749, 7.008358], [4.568181, 8.313456, 8.078555], [4.57307, 8.312792, 10.510905], [3.939335, 6.328332, 11.565308], [4.65952, 2.768216, 7.010299], [5.289552, 4.749028, 8.075346], [5.289382, 4.746274, 10.505322], [4.653516, 2.774151, 11.579811], [5.867146, 12.270717, 7.008058], [6.004035, 1.184546, 8.082753], [6.003878, 1.184633, 10.519221], [5.86871, 12.269982, 11.599038], [0.578212, 7.521653, 7.005099], [1.195341, 9.498933, 8.080218], [1.196534, 9.498661, 10.519104], [0.577511, 7.515947, 11.581462], [1.291751, 3.953543, 7.004595], [1.918608, 5.93038, 8.074408], [1.914898, 5.930318, 10.505298], [1.285305, 3.958632, 11.574681], [2.009681, 0.394211, 7.012002], [2.637865, 2.371542, 8.080404], [2.633283, 2.368828, 10.514906], [2.005661, 0.396757, 11.600887], [9.228794, 11.082372, 7.005239], [-0.014836, -0.00316, 8.081941], [-0.014537, 7.9e-05, 10.522869], [9.234524, 11.083927, 11.600863], [3.285214, 5.659594, 19.683401], [2.446978, 7.690963, 21.332519], [4.929765, 7.837665, 18.726975], [4.356943, 10.142989, 21.311282], [3.406269, 8.931257, 16.736537], [1.763951, 6.751226, 17.690575], [4.245362, 6.893877, 15.108777], [5.613401, 8.80632, 15.112216], [6.574548, 10.013542, 19.681601], [5.735841, 12.046026, 21.332022], [8.217528, 12.191038, 18.722176], [7.15651, 1.435935, 21.311775], [6.207911, 0.214096, 16.728385], [5.053044, 11.105392, 17.689661], [7.534604, 11.243542, 15.076777], [8.427792, 0.081261, 15.093465], [3.530642, 12.19103, 19.683258], [2.202067, 1.1601, 21.332818], [4.685435, 1.304329, 18.721705], [4.111639, 3.61157, 21.311034], [3.165979, 2.393922, 16.72938], [1.519618, 0.219943, 17.690449], [3.999021, 0.369401, 15.069592], [5.394271, 2.261083, 15.116102], [6.330069, 3.482364, 19.68156], [5.490432, 5.514817, 21.331815], [7.974292, 5.660092, 18.724528], [7.402167, 7.967083, 21.311593], [6.454139, 6.755784, 16.737085], [4.807523, 4.573213, 17.690736], [7.287356, 4.705621, 15.118463], [8.659112, 6.614416, 15.083318], [9.617384, 7.836626, 19.682252], [8.780748, 9.870288, 21.331947], [1.883921, 10.014591, 18.725064], [1.31274, 12.319302, 21.309549], [9.740631, 11.103984, 16.730238], [8.098629, 8.92806, 17.689126], [1.207646, 9.075689, 15.070211], [2.577848, 10.984146, 15.106828], [9.372828, 1.305861, 19.682125], [8.535598, 3.338975, 21.331958], [1.64116, 3.481403, 18.722942], [1.067439, 5.788265, 21.309234], [9.501279, 4.576341, 16.731598], [7.85429, 2.39523, 17.690215], [0.959233, 2.543045, 15.074417], [2.344377, 4.441735, 15.09928]]}}, "run_times": ["r²SCAN+rVV10 relaxation of a free sheet in VASP, on 9×9 k-points (4 atoms): 364 s on 16 vCPUs (AMD EPYC).", "r²SCAN and HSE06 bands of a free sheet in VASP, on 18×18 k-points (4 atoms): 616 s on 16 vCPUs (AMD EPYC).", "r²SCAN bands of a free sheet with spin–orbit coupling in VASP, on 36×36 k-points (4 atoms): 1,015 s on 16 vCPUs (AMD EPYC).", "r²SCAN+rVV10 relaxation of a free sheet in VASP, on 9×6 k-points (8 atoms): 1,345 s on 16 vCPUs (Intel Xeon).", "r²SCAN and HSE06 bands of a free sheet in VASP, on 12×10 k-points (8 atoms): 1,225 s on 60 vCPUs (Intel Xeon).", "r²SCAN bands of a free sheet with spin–orbit coupling in VASP, on 12×10 k-points (8 atoms): 183 s on 60 vCPUs (Intel Xeon).", "r²SCAN+rVV10 search for the stack's spacing in VASP, on 3×2 k-points (92 atoms): 1,564 s on 60 vCPUs (Intel Xeon).", "r²SCAN+rVV10 relaxation of the stack in VASP, on 3×2 k-points (92 atoms): 1,785 s on 60 vCPUs (AMD EPYC).", "r²SCAN+rVV10 energy and dipole of the stack in VASP, on 3×2 k-points (92 atoms): 734 s on 60 vCPUs (AMD EPYC).", "r²SCAN+rVV10 energy and dipole of the stack's lower sheet in VASP, on 3×2 k-points (44 atoms): 866 s on 60 vCPUs (Intel Xeon).", "r²SCAN+rVV10 energy and dipole of the stack's upper sheet in VASP, on 3×2 k-points (48 atoms): 434 s on 60 vCPUs (AMD EPYC)."]}